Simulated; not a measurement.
{"series": "Responses to fields and strains: Fluorite oxides with 2 La on cation sites and 1 anion vacancy, in a cell of 32 formula units, as a (001) film at +2% strain", "what_changes": "the host", "about": "These values are gathered from the members' own records, and the series may have further members that aren't given here. A pair of members is compared in the methods that have both. The methods disagree on it if two put it in opposite orders, each by more than any stated margin, and it's otherwise too close to tell if one is within that margin. Signs are counted likewise. A percentage is null where the mean size is within the margin. Agreement between methods doesn't show that they're right.", "quantities": [{"quantity": "the polar phase's static permittivity normal to the film", "methods_and_checks": ["DFT, for one domain at 0 K, from structures that the learned potential PET-MAD proposed. Each functional has its own relaxations. Against measurements, the static permittivity of stress-free cells in r²SCAN+rVV10 had errors of −31 to +145% (8 values) in HfO2 and its alloys and −11 to +27% (6 values) in ZrO2 and its alloys."], "members": [{"member": "Hf0.5Zr0.5O2", "r²SCAN+rVV10": 27.5, "r²SCAN": 29.2, "PBEsol": 28.6, "LDA": 26.3}, {"member": "HfO2", "r²SCAN+rVV10": 25.1, "r²SCAN": 27.0, "PBEsol": 26.4, "LDA": 24.1}, {"member": "ZrO2", "r²SCAN+rVV10": 30.8, "r²SCAN": 32.4, "PBEsol": 31.8, "LDA": 29.1}], "agreement": {"margin": 0.3, "all methods": {"on_each_member's_sign": {"agree": 3, "disagree": 0}, "on_each_pair's_order": {"agree": 3, "disagree": 0}}, "r²SCAN against r²SCAN+rVV10": {"on_each_member's_sign": {"agree": 3, "disagree": 0}, "on_each_pair's_order": {"agree": 3, "disagree": 0}, "mean_difference": 1.73, "mean_absolute_difference_as_percent_of_the_mean_size": 6.2, "mean_absolute_difference_in_changes_between_members_as_percent_of_their_mean_size": 5.3}, "PBEsol against r²SCAN+rVV10": {"on_each_member's_sign": {"agree": 3, "disagree": 0}, "on_each_pair's_order": {"agree": 3, "disagree": 0}, "mean_difference": 1.13, "mean_absolute_difference_as_percent_of_the_mean_size": 4.1, "mean_absolute_difference_in_changes_between_members_as_percent_of_their_mean_size": 5.3}, "LDA against r²SCAN+rVV10": {"on_each_member's_sign": {"agree": 3, "disagree": 0}, "on_each_pair's_order": {"agree": 3, "disagree": 0}, "mean_difference": -1.3, "mean_absolute_difference_as_percent_of_the_mean_size": 4.7, "mean_absolute_difference_in_changes_between_members_as_percent_of_their_mean_size": 12.3}}}, {"quantity": "the polar phase's e33, in C/m²", "methods_and_checks": ["DFT, for one domain at 0 K, from structures that the learned potential PET-MAD proposed. Each functional has its own relaxations. Signs are for an axis along the polarisation, as counted from the fluorite structure. This quantity wasn't checked against measurements in HfO2 or ZrO2."], "members": [{"member": "Hf0.5Zr0.5O2", "r²SCAN+rVV10": -2.12, "r²SCAN": -2.15, "PBEsol": -2.05, "LDA": -2.13}, {"member": "HfO2", "r²SCAN+rVV10": -2.12, "r²SCAN": -2.29, "PBEsol": -2.06, "LDA": -2.05}, {"member": "ZrO2", "r²SCAN+rVV10": -2.23, "r²SCAN": -2.16, "PBEsol": -2.14, "LDA": -2.27}], "agreement": {"margin": 0.015, "all methods": {"on_each_member's_sign": {"agree": 3, "disagree": 0}, "on_each_pair's_order": {"agree": 0, "disagree": 2, "too_close_to_tell": 1}}, "r²SCAN against r²SCAN+rVV10": {"on_each_member's_sign": {"agree": 3, "disagree": 0}, "on_each_pair's_order": {"agree": 0, "disagree": 1, "too_close_to_tell": 2}, "mean_difference": -0.0433, "mean_absolute_difference_as_percent_of_the_mean_size": 4.2, "mean_absolute_difference_in_changes_between_members_as_percent_of_their_mean_size": 218.2}, "PBEsol against r²SCAN+rVV10": {"on_each_member's_sign": {"agree": 3, "disagree": 0}, "on_each_pair's_order": {"agree": 2, "disagree": 0, "too_close_to_tell": 1}, "mean_difference": 0.0733, "mean_absolute_difference_as_percent_of_the_mean_size": 3.4, "mean_absolute_difference_in_changes_between_members_as_percent_of_their_mean_size": 27.3}, "LDA against r²SCAN+rVV10": {"on_each_member's_sign": {"agree": 3, "disagree": 0}, "on_each_pair's_order": {"agree": 2, "disagree": 0, "too_close_to_tell": 1}, "mean_difference": 0.00667, "mean_absolute_difference_as_percent_of_the_mean_size": 1.9, "mean_absolute_difference_in_changes_between_members_as_percent_of_their_mean_size": 100.0}}}, {"quantity": "the polar phase's d33 with its plane clamped, in pm/V", "methods_and_checks": ["DFT, for one domain at 0 K, from structures that the learned potential PET-MAD proposed. Each functional has its own relaxations. Signs are for an axis along the polarisation, as counted from the fluorite structure. This quantity wasn't checked against measurements in HfO2 or ZrO2."], "members": [{"member": "Hf0.5Zr0.5O2", "r²SCAN+rVV10": -6.57, "r²SCAN": -6.76, "PBEsol": -6.55, "LDA": -6.57}, {"member": "HfO2", "note": "Its own record lists a doubt. The polar phase's softest strain has a modulus of 57 GPa in r²SCAN+rVV10, 41 GPa in r²SCAN, 52 GPa in PBEsol and 68 GPa in LDA, so the constants d that involve it are uncertain.", "r²SCAN+rVV10": -6.29, "r²SCAN": -7.03, "PBEsol": -6.4, "LDA": -6.08}, {"member": "ZrO2", "note": "Its own record lists a doubt. The polar phase's softest strain has a modulus of 52 GPa in r²SCAN+rVV10, 39 GPa in r²SCAN, 48 GPa in PBEsol and 63 GPa in LDA, so the constants d that involve it are uncertain.", "r²SCAN+rVV10": -7.05, "r²SCAN": -6.83, "PBEsol": -6.95, "LDA": -7.2}], "agreement": {"margin": 0.05, "all methods": {"on_each_member's_sign": {"agree": 3, "disagree": 0}, "on_each_pair's_order": {"agree": 1, "disagree": 2}}, "r²SCAN against r²SCAN+rVV10": {"on_each_member's_sign": {"agree": 3, "disagree": 0}, "on_each_pair's_order": {"agree": 1, "disagree": 2}, "mean_difference": -0.237, "mean_absolute_difference_as_percent_of_the_mean_size": 5.8, "mean_absolute_difference_in_changes_between_members_as_percent_of_their_mean_size": 126.3}, "PBEsol against r²SCAN+rVV10": {"on_each_member's_sign": {"agree": 3, "disagree": 0}, "on_each_pair's_order": {"agree": 3, "disagree": 0}, "mean_difference": 0.00333, "mean_absolute_difference_as_percent_of_the_mean_size": 1.2, "mean_absolute_difference_in_changes_between_members_as_percent_of_their_mean_size": 27.6}, "LDA against r²SCAN+rVV10": {"on_each_member's_sign": {"agree": 3, "disagree": 0}, "on_each_pair's_order": {"agree": 3, "disagree": 0}, "mean_difference": 0.02, "mean_absolute_difference_as_percent_of_the_mean_size": 1.8, "mean_absolute_difference_in_changes_between_members_as_percent_of_their_mean_size": 47.4}}}, {"quantity": "the monoclinic phase's static permittivity normal to the film, with its long axis (when stress-free) in the film's plane and its twofold axis in the film's plane", "methods_and_checks": ["DFT, for one domain at 0 K, from structures that the learned potential PET-MAD proposed. Each functional has its own relaxations. Against measurements, the static permittivity of stress-free cells in r²SCAN+rVV10 had errors of −31 to +145% (8 values) in HfO2 and its alloys and −11 to +27% (6 values) in ZrO2 and its alloys."], "members": [{"member": "Hf0.5Zr0.5O2", "r²SCAN+rVV10": 23.0, "r²SCAN": 22.9, "PBEsol": 23.4, "LDA": 22.1}, {"member": "HfO2", "r²SCAN+rVV10": 21.9, "r²SCAN": 21.6, "PBEsol": 22.0, "LDA": 20.9}, {"member": "ZrO2", "r²SCAN+rVV10": 23.6, "r²SCAN": 24.0, "PBEsol": 24.6, "LDA": 24.0}], "agreement": {"margin": 0.2, "all methods": {"on_each_member's_sign": {"agree": 3, "disagree": 0}, "on_each_pair's_order": {"agree": 3, "disagree": 0}}, "r²SCAN against r²SCAN+rVV10": {"on_each_member's_sign": {"agree": 3, "disagree": 0}, "on_each_pair's_order": {"agree": 3, "disagree": 0}, "mean_difference": 0.0, "mean_absolute_difference_as_percent_of_the_mean_size": 1.2, "mean_absolute_difference_in_changes_between_members_as_percent_of_their_mean_size": 41.2}, "PBEsol against r²SCAN+rVV10": {"on_each_member's_sign": {"agree": 3, "disagree": 0}, "on_each_pair's_order": {"agree": 3, "disagree": 0}, "mean_difference": 0.5, "mean_absolute_difference_as_percent_of_the_mean_size": 2.2, "mean_absolute_difference_in_changes_between_members_as_percent_of_their_mean_size": 52.9}, "LDA against r²SCAN+rVV10": {"on_each_member's_sign": {"agree": 3, "disagree": 0}, "on_each_pair's_order": {"agree": 3, "disagree": 0}, "mean_difference": -0.5, "mean_absolute_difference_as_percent_of_the_mean_size": 3.4, "mean_absolute_difference_in_changes_between_members_as_percent_of_their_mean_size": 82.4}}}]}